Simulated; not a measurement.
{"formula": "TiS3", "space_group": "P2_1/m", "property": "point defect", "of": {"defect": "F on S's site", "site": ["S", "2e", 0.7381, 0.25, 0.4498]}, "method": {"name": "DD-RSH-CAM supercell at one k-point, with the atoms held where r²SCAN+rVV10 left them after a search in PBEsol, and corrected for its size", "program": "VASP 6.6.1, with our DFT code for the band gap and the permittivities, and pydefect 0.10.1 for the correction", "known_error": "Seventeen donors' levels were 0.19 eV from measured ones on average, but the six deeper than 0.1 eV were 0.4 off and the worst 1.7."}, "notes": ["Those differ slightly, which adds to the error of any difference between the runs, and can by itself fail a check.", "A DX centre isn't ruled out, since the search has missed that deep state of charge −1 in other such donors. Only the nearest neighbours are listed, so longer bonds may be left out.", "A shallow level's depth isn't the hybrid's own, since the model takes its mass and permittivity from the study in r²SCAN."], "caution": "Some of these results are doubtful; see the notes after them.", "structure": {"cell": {"a": 4.996, "b": 3.403, "c": 8.818, "beta": 97.44}, "sites": [["Ti", "2e", 0.2155, 0.25, 0.3476], ["S", "2e", 0.0293, 0.25, 0.822], ["S", "2e", 0.6227, 0.25, 0.8254], ["S", "2e", 0.7381, 0.25, 0.4498]], "relaxed_in": "r²SCAN+rVV10", "starting_structure": "a measured one from the Crystallography Open Database"}, "values": {"host_band_gap_eV": 1.18, "stable_charges": [1, 0], "further_charges_may_be_stable": true, "transition_levels": [{"charges": "+1/0", "above_valence_band_eV": 1.09, "below_conduction_band_eV": 0.09, "kind": "shallow donor"}]}, "ground_state": {"method": "r²SCAN+rVV10", "program": "our DFT code", "energy_above_hull_meV_per_atom": 0, "magnetic_order": "none"}, "notes_on_the_results": {"notes": ["Charges from +1 to −1 were calculated, in a supercell of 48 atoms whose images lie 9.6 Å apart. There, at one mean-value k-point, away from Γ, VASP relaxed ten defect structures with PBEsol, and then, with r²SCAN+rVV10, the best at each charge that the defect held. A relaxation stops, often at its first step in the second functional, once it is predicted to gain under 4 meV more in the first or 8 meV in the second, and that gain is counted. One that runs out of steps may have up to 50 meV left. The size correction (after Kumagai and Oba) uses a static permittivity of 7 to 21 by axis, from our DFT code's perturbation theory with r²SCAN. That functional gives this crystal a direct gap of only 0.52 eV, so the permittivity is a rough one, from a coarse k-mesh that avoids the points of high symmetry. Of three sites it is on the one that is lowest at a charge of +1, by 0.51 and 0.99 eV in PBEsol. Its other charges were started only there, and on another site its levels may differ.", "VASP then ran DD-RSH-CAM on two of the defect's structures and on the perfect cell, with the atoms held. Those are the states that were stable in r²SCAN or might become so, and the hybrid hasn't tested any other charge. The valence-band top is the perfect cell's highest level, moved by r²SCAN's step from its k-point to the true top, and the gap of 1.2 eV is DD-RSH-CAM's by our DFT code. DD-RSH-CAM's share of exact exchange falls from 100% at short range to 10% at long range, which is the inverse of the crystal's electronic permittivity, and is half way between at 0.4 Å. Where a band edge is made of d levels whose shell isn't full, DD-RSH-CAM's gap can be far too wide: by 1 to 3 eV in the monoxides from MnO to NiO (Liu et al., 2020, J. Phys.: Condens. Matter 32, 015502). In our tests it is 0.7 eV too wide in TiO₂, whose shell is empty, and in LiCoO₂, whose cobalt has no moment, it is 6.5 eV where HSE06 gives 4.2.", "As the Fermi level rises through the gap, the defect's charge goes from +1 to 0. (+1/0) is shallow: no deeper state of its electron was found, and a hydrogen-like model with a calculated band mass of 0.87 free-electron masses binds it by roughly 0.085 eV. No negative state was found to be stable in the gap.", "Counting from the valence-band top, the study from r²SCAN+rVV10's energies, in HSE06's gap of 1.1 eV, has (+1/0) shallow, about 0.085 eV from the conduction-band bottom by a hydrogen-like model.", "At a charge of +1, it has 2 Ti at 2.10 Å, where S had 4 Ti at 2.46 to 2.66 Å, and lies 0.5 Å off the site.", "In DD-RSH-CAM some of the charge is in a band at a charge of 0, so that state is left out.", "These further numbers aren't settled. A state at a charge of 0 isn't counted, since some of the charge is in a band. If it is counted, then by DD-RSH-CAM's own states, at +1 and 0, (+1/0) lies 0.03 eV inside the conduction band. The energy of so spread an electron depends on the cell. At its one k-point, the perfect crystal's lowest empty level lies 0.37 eV above the conduction-band bottom, and the electron gains up to 0.20 eV by exchange with itself.", "The remaining notes are on the crystal's structure and ground state.", "Learned potentials relaxed some other structures of this formula and put them higher, and DFT didn't calculate them, so one may still be lower.", "In r²SCAN+rVV10, a gap as narrow as this crystal's is often half the real one, or less."]}, "run_times": {"this_property": ["Our DFT code, r²SCAN DFPT permittivity and Born charges with their ground state (8 atoms, 288 k-points, 990-point k-mesh for the density and further k-points of its own for the field's response): 2.0 min on 16 vCPUs (Intel Xeon).", "Our DFT code, RPA@r²SCAN dielectric matrix at one q-point with its ground state (8 atoms, 4 k-points, 1,334 empty bands, 150 eV screening cutoff): 36 s on 16 vCPUs (Intel Xeon).", "Our DFT code, DD-RSH-CAM single point (8 atoms, 120 k-points): 43 s on 16 vCPUs (AMD EPYC).", "Our DFT code, DD-RSH-CAM's screened stand-in single point with band energies (8 atoms, 120 k-points, bands at 2 k-points): 59 s on 16 vCPUs (AMD EPYC).", "Our DFT code, r²SCAN single point, 2 runs (8 atoms): 4 s (72 k-points) and 7 s (288 k-points) on 4 vCPUs.", "Our DFT code, r²SCAN single point with band energies, 4 runs (8 atoms, 150 k-points): from 5 s (bands at 4 k-points) to 11 s (bands at 244 k-points) on 4 vCPUs, summing to 31 s.", "Our DFT code, HSE06 single point with band energies (8 atoms, 120 k-points, bands at 2 k-points): 48 s on 16 vCPUs (AMD EPYC).", "Our DFT code, r²SCAN DFPT permittivity and Born charges with their ground state (8 atoms, 70 k-points): 3.3 min on 4 vCPUs (Intel Xeon 6975P-C).", "Our DFT code, r²SCAN DFPT Γ-point phonons with their ground state (8 atoms, 70 k-points): 9.9 min on 4 vCPUs (Intel Xeon 6975P-C).", "pydefect, finite-size charge corrections, 10 runs: 2 to 3 s each on 4 vCPUs (AMD EPYC), summing to 22 s.", "Its runs, timed or not, include those on the perfect crystal, and the semilocal search for the defect's structures."]}}